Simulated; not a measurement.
{"formula": "ScNiSn2", "space_group": "Cmcm", "property": "orbital make-up of the electronic states", "method": {"name": "r²SCAN, with Löwdin's projections of the states", "program": "our DFT code", "known_error": "In our tests on 61 crystals, our DFT code and VASP agreed within 0.05 eV on a centre and 1 point on a share nine times in ten, but another choice of orbitals often changes a share by 10 to 60% of itself, and typically moves a centre by 0.1 eV, or by 0.3 for an early metal's d and 0.7 for a metal's p."}, "notes": ["Our DFT code projects the states on free atoms' orbitals, made orthogonal by Löwdin's method, and our own script averages over energy, so counts and shares are approximate.", "A shell's centre is the mean energy of the middle 80% of its filled states, over all its element's atoms, and its marks are the means around their 10% and 90% points. Its count includes its share of the bonds, so a formally empty shell has one too.", "Energies are from the Fermi level, and states are counted down to −12 eV, or −17 for Sc 3d, Sn 5s and Sn 5p. A shell may have gaps between its marks, so its centre is a mean and needn't be a level. Weight in a distant band can pull a mark far out, and the centre too.", "Densities of states are of both spins, and are converged to about 5%, except beside narrow peaks and in dips. Those at the Fermi level are averaged over about 0.1 eV, so beside a steep edge they take in its tail.", "The rest of the states lies in shells that aren't named, such as most elements' outer s, or in no orbital, as between the atoms. Most metals' empty p shells aren't projected on, so their neighbours' counts and shares take in part of that weight.", "The d shell of Sc is wide enough to take in part of the neighbours' states, so its weight in the filled states and at the Fermi level can be too high.", "These states are calculated without spin–orbit coupling, which would split Sn 5p.", "The remaining notes are on the crystal's structure and ground state.", "r²SCAN puts grey tin, the reference for Sn, about 0.1 eV per atom too far below white tin, the metal (against the real difference in Mehl et al., arXiv:2010.07168). So a metal's formation energy can be about 0.1 eV too high for each Sn atom, as our fit to measured intermetallics also finds, with a wide scatter. That changes its energy above the hull only where elemental Sn is a competing phase."], "structure": {"cell": {"a": 4.117, "b": 18.968, "c": 4.238}, "sites": [["Sc", "4c", 0, 0.1116, 0.25], ["Ni", "4c", 0, 0.3268, 0.25], ["Sn", "4c", 0, 0.4531, 0.25], ["Sn", "4c", 0, 0.7479, 0.25]], "relaxed_in": "r²SCAN", "starting_structure": "a guess, made by putting other elements into a known structure and scaling its cell"}, "values": {"filled_shells": {"Sc 3d": {"electrons_per_atom": 1.8, "centre_eV": -1.86, "lower_mark_eV": -5.5, "upper_mark_eV": -0.3}, "Ni 3d": {"electrons_per_atom": 9.0, "centre_eV": -2.2, "lower_mark_eV": -3.4, "upper_mark_eV": -1.2}, "Sn 5s": {"electrons_per_atom": 1.4, "centre_eV": -8.27, "lower_mark_eV": -10.8, "upper_mark_eV": -3.9}, "Sn 5p": {"electrons_per_atom": 3.0, "centre_eV": -3.66, "lower_mark_eV": -7.9, "upper_mark_eV": -1.1}}, "states_at_the_fermi_level_per_eV_per_atom": 0.42, "mean_states_per_eV_per_atom_in_ranges_from_the_fermi_level": {"−1.5 to 0 eV": 0.58, "−0.3 to 0 eV": 0.36, "0 to 0.3 eV": 0.43, "0 to 1.5 eV": 0.79}, "shares_at_the_fermi_level_percent": {"Sc 3d": 50, "Sn 5p": 22, "Ni 3d": 21, "Sn 5s": 2, "the rest": 5}, "states_at_the_fermi_level_per_eV_per_atom_of_its_element": {"Sc 3d": 0.83, "Ni 3d": 0.35, "Sn 5s": 0.017, "Sn 5p": 0.18}}, "ground_state": {"method": "r²SCAN", "program": "our DFT code", "energy_above_hull_meV_per_atom": 173, "magnetic_order": "none"}, "notes_on_the_results": {"notes": ["Within 1.5 eV of the Fermi level the density of states, per eV and atom and averaged over about 0.1 eV, is highest (1.60) at the upper end of that range. Within 1.5 eV of the Fermi level it is lowest (0.30) at +0.60 eV."]}, "run_times": {"this_property": ["Our DFT code, r²SCAN single point with density of states (8 atoms, 9×9×9 k-mesh, 16×16×16 k-mesh for the density of states): 53 s on 16 vCPUs (Intel Xeon)."]}}